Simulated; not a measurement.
{"formula": "Ba2SmCu3O6", "space_group": "P4/mmm", "property": "refractive index and optical absorption", "method": {"name": "r²SCAN by independent particles, moved to HSE06's gap, without excitons, local fields, phonons or spin–orbit coupling", "program": "our DFT code", "known_error": "We have no test on magnets or with 4f electrons held in the core, and in our tests on 54 other crystals with direct gaps over 1.2 eV, it missed the refractive index measured below the gap by 3% on average."}, "notes": ["The onsets share the error of HSE06's gap. In our tests on nine magnetic oxides of copper, HSE06's gap was always wider than the measured one, by 1.4 eV on average.", "The remaining notes are on the crystal's structure and ground state.", "Sm is calculated as trivalent, with its 4f electrons held in the core, so their moment and levels are left out. Its PAW file is pslibrary's, regenerated with an added f projector that was set by agreement with VASP.", "r²SCAN can choose the wrong magnetic order, or give one to a crystal that really has none."], "caution": "Some of these results are doubtful; see the notes after them.", "values": {"refractive_index_at_long_wavelengths": 2.19, "electronic_permittivity": 4.82, "refractive_index_at_589_nm": 2.32, "refractive_index_at_589_nm_by_polarisation": {"across c": 2.45, "along c": 2.03}, "birefringence_at_long_wavelengths": 0.313, "birefringence_at_589_nm": 0.424, "abbe_number": null, "onset_of_direct_absorption_at_1_per_μm_eV": 2.88, "onset_above_band_gap_eV": 0.6, "onset_of_direct_absorption_at_10_per_μm_eV": 3.65, "direct_absorption_at_589_nm_per_μm": 0, "efficiency_of_an_ideal_solar_cell_0.5_μm_thick_by_direct_absorption_percent": 4.1}, "structure": {"cell": {"a": 3.871, "c": 11.91}, "sites": [["Ba", "2g", 0, 0, 0.3079], ["Sm", "1a", 0, 0, 0], ["Cu", "1d", 0.5, 0.5, 0.5], ["Cu", "2h", 0.5, 0.5, 0.1403], ["O", "2h", 0.5, 0.5, 0.3491], ["O", "4i", 0, 0.5, 0.1254]], "relaxed_in": "r²SCAN", "starting_structure": "a calculated one from the Materials Project"}, "ground_state": {"method": "r²SCAN", "program": "our DFT code", "energy_above_hull_meV_per_atom": 0, "magnetic_order_without_4f_moments": "antiferromagnetic"}, "notes_on_the_results": {"notes": ["Every transition is moved up by 2.37 eV, which makes the least direct gap 2.88 eV, as in HSE06. The band gap in HSE06 is 2.29 eV, and without phonons nothing is absorbed between the two.", "The transition across r²SCAN's least direct gap is forbidden or nearly so: its Kane energy 2|p|²/m is under 0.01 eV. The first transition at that point whose mean Kane energy is 1 eV or more lies 2.70 eV higher.", "The polarisations' onsets lie close together: their spread, from where one reaches 1 per μm to where all do, is 0.07 eV.", "Up to 10 eV, the mean ε₂, smoothed, has peaks of 11 at 3.8 eV and 4.3 at 5.9 eV.", "The mean index rises by 0.1277 from 656 to 486 nm, for an Abbe number of 10.4, which doesn't count, since with phonons the crystal would absorb some of that light across its indirect gap.", "Sunlight (AM1.5G) offers 9.2 mA/cm² above the band gap of 2.29 eV, of which a film 500 nm thick on a mirror, with no reflection at its front, absorbs 2.3 by direct transitions. With only the radiative loss of a perfect absorber with that gap, a film's efficiency would be 4.1%. With so indirect a gap a real film also absorbs with a phonon's help, as silicon does, and could be far more efficient. That is as uncertain as the absorption near the edge.", "The shift exceeds the gap that it corrects, so the strength of the absorption near the edge is uncertain. Where that absorption is strong, the index is uncertain too, even at long wavelengths. In a magnet one shift for all transitions is crude, and those within an ion's own shell, which colour many such crystals, are missing. The 4f electrons of Sm are held in the core, so every transition from or to them is missing, and the real crystal can absorb light below these onsets.", "The remaining notes are on the crystal's structure and ground state.", "Without a U, the gap in r²SCAN of a compound with moments on an open d shell can be several times too narrow."]}, "run_times": {"this_property": ["Our DFT code, HSE06 single point with band energies (24 atoms, 18 k-points, bands at 4 k-points, spin-polarised): 5.0 min on 16 vCPUs (AMD EPYC).", "Our DFT code, r²SCAN single point with independent-particle optics, 2 runs (24 atoms, 294 k-points, spin-polarised): 40 s (1 k-point for the optics, 62 empty bands) and 29 min (105 empty bands) on 16 vCPUs (AMD EPYC).", "Together these used 9.3 vCPU-hours."]}}